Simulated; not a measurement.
{"formula": "Sc5Co2PtIn2", "space_group": "P4/mbm", "property": "magnetic ordering temperature, exchange couplings and magnons", "method": {"name": "r²SCAN linear response, with a classical Monte Carlo", "program": "The DFT code and UppASD 6.0.2"}, "notes": ["The spins are turned slightly, with all the electrons free to relax, and the energy is mapped on E = −Σ J e·e over pairs of unit vectors, so a positive J favours parallel spins.", "The Curie–Weiss temperature is much rougher than an ordering temperature, and can have the wrong sign where couplings compete.", "A coupling's neighbours are the number of such pairs that an atom of its first site has, on average.", "An element's sites are numbered as they come in the structure.", "The values leave out spin–orbit coupling.", "The remaining notes are on the crystal's structure and ground state.", "r²SCAN puts the magnetic metals Cr, Fe and Co too low in energy beside many of their compounds, so one that has been made can seem unstable, most of all where that element is among its competing phases.", "r²SCAN can give a metal moments that are too large, or that the real one lacks, and can choose the wrong order."], "caution": "Some of these results are doubtful; see the notes after them.", "structure": {"cell": {"a": 10.855, "c": 3.242}, "sites": [["Sc", "2c", 0, 0.5, 0.5], ["Sc", "8j", 0.0711, 0.2008, 0.5], ["Co", "4g", 0.3672, 0.8672, 0], ["Pt", "2a", 0, 0, 0], ["In", "4g", 0.1733, 0.6733, 0]], "relaxed_in": "r²SCAN", "starting_structure": "a calculated one from the Alexandria database"}, "values": {"curie_temperature_K": 117, "mean_field_temperature_K": 306, "curie_weiss_temperature_K": 306, "model_keeps_the_order": true, "magnon_bandwidth_meV": 334, "mean_spins_by_hirshfeld_partitioning_μB": {"Co": 0.69}, "chief_couplings": [{"pair": "Co–Co", "distance_Å": 3.24, "neighbours": 2, "J_meV": 25.0}, {"pair": "Co–Co", "distance_Å": 4.08, "neighbours": 1, "J_meV": 0.9}, {"pair": "Co–Co", "distance_Å": 5.21, "neighbours": 2, "J_meV": 1.9}, {"pair": "Co–Co", "distance_Å": 5.99, "neighbours": 4, "J_meV": -0.11}, {"pair": "Co–Co", "distance_Å": 6.48, "neighbours": 2, "J_meV": 9.7}, {"pair": "Co–Co", "distance_Å": 9.73, "neighbours": 2, "J_meV": 1.3}, {"pair": "Co–Co", "distance_Å": 11.33, "neighbours": 8, "J_meV": 0.11}]}, "ground_state": {"method": "r²SCAN", "program": "dft", "energy_above_hull_meV_per_atom": 114, "magnetic_order": "ferromagnetic", "kind_of_order_is_decided_in_this_method": false}, "notes_on_the_results": {"notes": ["In this calculation it is a metal. The moments on Sc1 (0.19 μB) and Sc2 (0.13 μB) count as induced, and not as spins. Induced moments are by Hirshfeld's partitioning. The spins of Co are given the atoms' own moments, by Hirshfeld's partitioning, since the DFT code's figure for the moment that turns with each is much smaller, or of the other sign. The magnons depend on that choice, and are rough.", "All of one atom's couplings add up to: Co +79.0 meV. The model fades them out between 12 and 24 Å, and each sum is of the faded ones, though the chief couplings are given whole.", "In the model this order is stable against every small turn, so no spiral, canting or other order lies lower.", "Moments this small change their size as they turn, which the model leaves out, so the temperatures may be wrong by a factor of two or more.", "The magnons are from linear spin-wave theory without anisotropy, and the stiffness D of ħω = Dq² is 702 meV Å², the geometric mean of three principal values that run from 250 to 5500. That is an exchange stiffness A of 1.0 pJ/m. The stiffness is for the crystal's own net moment, which is 0.49 times the sum of the model's spins. With the two so far apart, neither stiffness is given as a value. The higher magnons would be broadened by the electrons' spin flips. The model holds these small moments at a fixed size, so its magnons may be far off.", "The response is on a k-mesh of 256 points, with a smearing of 0.1 eV.", "A metal's distant couplings converge slowly. In our test on 142 metals of up to 16 atoms, by the force theorem, a k-mesh 1.5 times as fine, with the couplings faded out by 36 Å, changed the mean-field temperature by a median 1%. It changed those stiffnesses and magnon speeds that we would give as values by a median 3%, and one in ten by over 14%, and it reversed the order's stability against small turns in 9 of the metals.", "The remaining notes are on the crystal's structure and ground state.", "The magnetic order is undecided, since the lowest states are too close to rank with confidence."]}, "run_times": {"this_property": ["r²SCAN single point (20 atoms, 40 k-points, spin-polarised, light settings): 32 s on 4 vCPUs (Intel Xeon).", "r²SCAN single point with exchange couplings (20 atoms, 256 k-points, spin-polarised): 8.0 min on 16 vCPUs (Intel Xeon).", "UppASD, classical Heisenberg Monte Carlo temperature scan with the model's ground state and spin waves (4 spins and 1,174 couplings per cell, supercells of some thousands of spins): 4.5 min on 2 vCPUs (AMD EPYC).", "Together these used 2.3 vCPU-hours."]}}